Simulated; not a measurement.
{"formula": "BiZn2VO6", "space_group": "P-1", "property": "elastic stiffness", "method": {"name": "r²SCAN, from the stresses under strains of about 1% with the atoms relaxed, at 0 K", "program": "dft", "known_error": "In our tests of r²SCAN on semiconductors and insulators without moments, the bulk modulus was typically 6% from the measured one (167 crystals), and the shear modulus 4%, mostly too high (57)."}, "notes": ["The constants are the independent ones, in Voigt's notation, with x along a and y in the plane of a and b.", "The first three moduli are a polycrystal's, as Hill's means of Reuss's and Voigt's bounds, and they give the sound speeds and the Debye temperature. The hydrostatic bulk modulus is a single crystal's, in the limit of zero pressure. The minimum conductivity is Cahill's estimate of what vibrations alone would carry in the same solid fully disordered, at high temperature, and isn't the crystal's.", "An elastically stable crystal can still have unstable vibrations.", "The values leave out spin–orbit coupling."], "structure": {"cell": {"a": 5.725, "b": 6.863, "c": 6.897, "alpha": 80.32, "beta": 79.11, "gamma": 80.56}, "sites": [["Bi", "2i", 0.2157, 0.2963, 0.2147], ["Zn", "2i", 0.2762, 0.9082, 0.5885], ["Zn", "2i", 0.2792, 0.3876, 0.6719], ["V", "2i", 0.2284, 0.8052, 0.1148], ["O", "2i", 0.009, 0.3131, 0.8941], ["O", "2i", 0.135, 0.6605, 0.6209], ["O", "2i", 0.1393, 0.9848, 0.279], ["O", "2i", 0.3373, 0.9058, 0.8823], ["O", "2i", 0.3581, 0.1904, 0.494], ["O", "2i", 0.4448, 0.6222, 0.1944]], "relaxed_in": "r²SCAN", "starting_structure": "a calculated one from the Materials Project"}, "values": {"bulk_modulus_GPa": 83.0, "shear_modulus_GPa": 33.5, "young_modulus_GPa": 88.7, "poisson_ratio": 0.32, "elastically_stable": true, "elastic_constants_GPa": {"C11": 123, "C12": 58.2, "C13": 50.1, "C22": 179, "C23": 65.2, "C33": 120, "C44": 25.0, "C55": 30.9, "C66": 37.3, "C14": 1.6, "C15": 9.5, "C16": -6.1, "C24": 1.0, "C25": 8.3, "C26": -6.9, "C34": 6.0, "C35": -4.3, "C36": 2.0, "C45": 2.7, "C46": 0.0, "C56": -3.6}, "density_g_per_cm3": 6.22, "hydrostatic_bulk_modulus_GPa": 80.7, "bulk_modulus_bounds_GPa": [80.7, 85.4], "shear_modulus_bounds_GPa": [31.9, 35.2], "universal_anisotropy_index": 0.56, "bulk_over_shear_modulus": 2.47, "young_moduli_along_x_y_z_GPa": [92.1, 131, 83.0], "linear_compressibilities_along_x_y_z_per_TPa": [5.23, 2.17, 5.0], "longitudinal_sound_speed_km_per_s": 4.53, "transverse_sound_speed_km_per_s": 2.32, "mean_sound_speed_km_per_s": 2.6, "debye_temperature_K": 329, "minimum_lattice_thermal_conductivity_W_per_m_K": 0.92}, "ground_state": {"method": "r²SCAN", "program": "dft", "energy_above_hull_meV_per_atom": 3, "magnetic_order": "none"}, "notes_on_the_results": {"notes": ["The remaining notes are on the crystal's structure and ground state.", "Without spin–orbit coupling, a wide gap in r²SCAN of an oxide of Bi is typically within about 10% of the measured edge of absorption."]}, "run_times": {"this_property": ["r²SCAN relaxation in a fixed cell for the elastic constants, 13 runs (20 atoms, 80 k-points): from 22 s (5 steps) to 33 s (7 steps) on 16 vCPUs (AMD EPYC), summing to 5.8 min."]}}